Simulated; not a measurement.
{"material": "amorphous Si₇₇N₁₁H₇O₅ at 2.529 g/cm³", "family": "covalent amorphous films", "design": {"base": "Si", "second": "N", "second_percent": 11, "third": "H", "third_percent": 7, "fourth": "O", "fourth_percent": 5, "packing": 105}, "nominal_atomic_percent": {"H": 7.0, "N": 11.0, "O": 5.0, "Si": 77.0}, "method": "One cell of this glass, which learned potentials quenched from the melt and DFT then relaxed. One cell's values scatter about the glass's. Springs hindered gas molecules from forming while it was hot, and O from bonding to C or H. The density is an input. So fast a quench leaves far more dangling bonds than a real film has, and the composition may really crystallise or unmix. VASP then calculated the cells in r²SCAN+rVV10 at one k-point, without spin. A cell counts as relaxed if no force is over 0.15 eV/Å. A learned potential proposes how the ions follow a strain or a field, and directions in which it slides are pinned. That can leave one cell's modulus a fifth too high. The moduli are Voigt's averages, an upper bound. Neighbours are counted within 0.4 Å of the sum of their covalent radii but not across four-membered rings, and their means are over the atoms other than hydrogen. The mean bond length averages each kind of bond's median, and leaves out bonds to hydrogen. The formation energy is from the elements' crystals and molecules, whose runs had their own cutoff and k-meshes, with no correction. The electrons' responses are plain r²SCAN's. The spectrum is of independent electrons on a finer mesh, with the empty bands raised by HSE06's shift. The index is at 633 nm, from ε∞ in a finite field, with that spectrum's dispersion. A defect's absorption can pull a cell's index below √ε∞.", "check_against_measurements": {"summary": "Against measurements on deposited films, at their measured densities, this method's mean error, and its root-mean-square error in a change, were: Young's modulus 15% high and 31% (9 cases, and 4 with no value); index 31% high and 76% (10 cases, and 7 with no value); dielectric constant κ 4% low and 23% (13 cases, and 1 with no value). Over amorphous materials of all sorts, they were 1% high and 2% for 50 bond lengths, and 1% high and 13% for 53 coordination numbers. The index did no better than predicting no change. No formation energy or thermal conductivity was compared.", "properties": {"Young's modulus": {"bar": "missed, with an error in a change of 31%, against a bar of 22% and 143% for predicting no change", "least_change_taken_as_resolved": "37%"}, "dielectric constant κ": {"bar": "missed, with an error in a change of 23%, against a bar of 15% and 40% for predicting no change", "least_change_taken_as_resolved": "27%"}, "mean bond length": {"bar": "missed, with an error in a change of 2.7% among films, against a bar of 2% and 22% for predicting no change", "least_change_taken_as_resolved": "4%"}, "mean coordination number": {"bar": "missed, with an error in a change of 13% (15% among films), against a bar of 10% and 69% for predicting no change", "least_change_taken_as_resolved": "17%"}}, "failed": {"refractive index": "an error in a change of 76%, against a bar of 3.5% and 18% for predicting no change"}}, "atoms_in_the_cell": {"H": 7, "N": 11, "O": 5, "Si": 78}, "density_g_per_cm3": 2.529, "youngs_modulus_gpa": 114.887, "mean_coordination": 3.734, "mean_bond_length_angstrom": 2.187, "formation_energy_ev_per_atom": -0.111, "pressure_gpa": 3.479, "bulk_modulus_gpa": 87.381, "shear_modulus_gpa": 44.847, "failures": [], "structure_from_the_learned_potential": {"cubic_cell_side_angstrom": 11.688, "positions_angstrom": {"H": [[5.626, 5.069, 10.566], [8.732, 10.955, 2.498], [9.735, 11.334, 9.161], [3.465, 1.977, 8.638], [8.393, 3.633, 2.379], [0.788, 4.568, 10.334], [1.888, 0.158, 8.996]], "N": [[7.906, 8.501, 3.022], [3.515, 11.648, 7.026], [3.539, 6.73, 5.322], [6.574, 7.368, 7.153], [2.776, 1.593, 3.123], [4.049, 8.344, 7.558], [6.174, 9.063, 9.323], [3.642, 9.531, 5.156], [4.864, 4.444, 5.69], [5.879, 10.186, 6.709], [4.961, 0.093, 4.502]], "O": [[1.633, 8.307, 6.442], [5.322, 2.206, 2.807], [2.856, 10.623, 0.56], [3.818, 8.184, 10.221], [7.202, 4.437, 4.2]], "Si": [[11.214, 9.177, 10.474], [7.701, 9.865, 9.709], [11.21, 11.057, 9.021], [10.232, 4.466, 2.964], [6.693, 7.016, 0.13], [1.335, 8.636, 2.496], [7.138, 11.364, 7.071], [0.446, 0.631, 5.088], [10.383, 1.538, 11.676], [6.655, 2.589, 9.768], [7.413, 3.641, 1.252], [8.567, 2.99, 11.085], [10.207, 10.65, 2.741], [8.381, 4.023, 7.011], [1.709, 3.634, 9.587], [11.434, 5.473, 0.327], [3.039, 10.984, 8.61], [5.817, 5.388, 1.515], [3.401, 5.233, 6.211], [9.411, 8.328, 9.257], [11.241, 10.812, 6.609], [4.322, 1.624, 3.924], [9.745, 4.868, 10.485], [8.244, 10.122, 0.291], [4.519, 10.36, 0.426], [1.886, 0.094, 3.276], [10.145, 6.597, 1.891], [6.46, 11.204, 3.743], [1.675, 6.635, 9.012], [10.611, 10.832, 0.427], [5.312, 8.606, 10.772], [1.979, 2.79, 2.092], [10.421, 1.111, 3.619], [11.345, 7.67, 3.787], [8.287, 0.849, 4.586], [8.187, 6.505, 10.039], [0.095, 2.354, 8.442], [9.127, 6.898, 5.312], [2.518, 7.221, 0.979], [1.234, 2.324, 6.433], [1.32, 10.688, 1.245], [0.078, 5.738, 7.556], [6.469, 11.258, 1.409], [3.212, 8.196, 6.076], [4.016, 6.416, 3.637], [0.539, 1.047, 10.331], [4.491, 10.823, 5.878], [6.792, 0.314, 9.251], [3.07, 9.783, 3.543], [5.706, 8.748, 7.702], [0.443, 5.45, 3.877], [8.774, 4.632, 4.776], [2.349, 5.116, 2.588], [9.019, 10.674, 5.867], [11.24, 2.577, 1.957], [9.18, 8.972, 4.115], [5.879, 5.339, 4.564], [7.096, 5.917, 8.031], [2.834, 3.158, 11.573], [4.688, 11.647, 10.135], [10.318, 4.121, 8.373], [1.213, 4.571, 5.842], [2.945, 8.581, 8.868], [0.825, 7.274, 11.038], [3.692, 5.245, 0.554], [10.265, 7.462, 7.223], [6.059, 1.841, 1.375], [0.094, 8.663, 5.975], [6.842, 7.29, 5.443], [4.78, 2.035, 11.155], [4.988, 2.714, 5.837], [6.367, 8.85, 3.732], [8.324, 8.05, 1.411], [5.527, 4.608, 9.147], [7.18, 1.999, 6.289], [3.363, 1.705, 7.173], [4.479, 8.366, 2.294], [3.317, 5.013, 8.549]]}}, "structure_relaxed_by_dft": {"cubic_cell_side_angstrom": 11.688, "positions_angstrom": {"H": [[5.634, 5.04, 10.575], [8.654, 10.88, 2.622], [9.7, 11.341, 9.048], [3.471, 2.031, 8.623], [8.355, 3.551, 2.479], [0.833, 4.707, 10.25], [1.948, 0.196, 9.168]], "N": [[7.881, 8.403, 3.048], [3.466, 11.673, 7.042], [3.635, 6.729, 5.33], [6.557, 7.374, 7.182], [2.762, 1.555, 3.132], [4.02, 8.373, 7.581], [6.142, 9.076, 9.361], [3.603, 9.535, 5.151], [4.896, 4.44, 5.734], [5.837, 10.197, 6.732], [4.929, 0.099, 4.522]], "O": [[1.631, 8.187, 6.379], [5.291, 2.2, 2.801], [2.993, 10.696, 0.595], [3.781, 8.199, 10.268], [7.212, 4.407, 4.236]], "Si": [[11.12, 9.166, 10.484], [7.68, 9.875, 9.744], [11.148, 10.925, 8.932], [10.243, 4.473, 2.972], [6.689, 6.995, 0.083], [1.39, 8.632, 2.366], [7.118, 11.379, 7.032], [0.443, 0.622, 5.093], [10.344, 1.526, 0.036], [6.731, 2.611, 9.78], [7.415, 3.625, 1.332], [8.6, 3.08, 11.136], [10.146, 10.614, 2.746], [8.404, 4.002, 7.053], [1.746, 3.713, 9.593], [11.518, 5.484, 0.389], [3.08, 11.028, 8.648], [5.777, 5.374, 1.43], [3.425, 5.234, 6.228], [9.361, 8.324, 9.233], [11.241, 10.749, 6.554], [4.304, 1.632, 3.939], [9.818, 4.92, 10.535], [8.19, 10.068, 0.32], [4.622, 10.443, 0.354], [1.865, 0.059, 3.266], [10.12, 6.586, 1.875], [6.444, 11.204, 3.783], [1.645, 6.707, 8.994], [10.427, 10.823, 0.414], [5.29, 8.603, 10.813], [1.985, 2.745, 2.095], [10.432, 1.094, 3.609], [11.414, 7.702, 3.67], [8.31, 0.861, 4.566], [8.198, 6.475, 10.016], [0.208, 2.388, 8.479], [9.08, 6.883, 5.346], [2.591, 7.372, 0.775], [1.235, 2.352, 6.402], [1.405, 10.763, 1.118], [0.076, 5.716, 7.562], [6.486, 11.274, 1.448], [3.226, 8.183, 6.078], [4.008, 6.389, 3.628], [0.375, 0.9, 10.249], [4.447, 10.83, 5.896], [6.896, 0.332, 9.227], [3.073, 9.784, 3.516], [5.685, 8.759, 7.733], [0.454, 5.484, 3.853], [8.793, 4.61, 4.805], [2.376, 4.995, 2.692], [8.995, 10.643, 5.804], [11.257, 2.58, 1.958], [9.174, 8.893, 4.117], [5.906, 5.323, 4.611], [7.095, 5.899, 8.031], [2.858, 3.158, 11.57], [4.779, 0.009, 10.079], [10.353, 4.101, 8.428], [1.224, 4.604, 5.821], [2.925, 8.643, 8.897], [0.774, 7.32, 11.011], [3.574, 5.262, 0.656], [10.275, 7.45, 7.213], [6.032, 1.847, 1.371], [0.114, 8.609, 5.899], [6.796, 7.303, 5.463], [4.829, 2.067, 11.123], [4.995, 2.716, 5.838], [6.36, 8.849, 3.751], [8.289, 8.005, 1.411], [5.553, 4.602, 9.142], [7.191, 2.003, 6.251], [3.357, 1.743, 7.161], [4.483, 8.34, 2.31], [3.337, 5.09, 8.565]]}}, "run_times": ["melt and quenches on learned NEPs in LAMMPS, and an anneal on PET-MAD-S 1.6, 6 runs (101 to 108 atoms): 2,408 to 6,340 s each on 4 vCPUs (AMD EPYC, Intel Xeon).", "r²SCAN+rVV10 relaxation in VASP, 6 runs (101 to 108 atoms): 519 to 2,473 s each on 16 vCPUs (AMD EPYC, Intel Xeon).", "r²SCAN response to a field in VASP, 2 runs (101 to 107 atoms): 3,436 to 4,043 s each on 16 vCPUs (AMD EPYC).", "r²SCAN+rVV10 force constants in VASP (101 atoms): 1,173 s on 16 vCPUs (AMD EPYC).", "r²SCAN+rVV10 elastic constants in VASP, 6 runs (101 to 108 atoms): 946 to 1,904 s each on 16 vCPUs (AMD EPYC, Intel Xeon).", "HSE06 levels in VASP, 4 runs (101 to 108 atoms): 131 to 189 s each on 16 vCPUs (AMD EPYC).", "r²SCAN optical spectrum in VASP, 4 runs (101 to 108 atoms): 651 to 914 s each on 16 vCPUs (AMD EPYC).", "r²SCAN+rVV10 force constants in VASP, with no result: 341 s on 16 vCPUs (Intel Xeon).", "r²SCAN response to a field in VASP, with no result, 2 runs: 56 to 132 s each on 16 vCPUs (AMD EPYC, Intel Xeon)."]}